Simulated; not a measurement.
{"formula": "Na3Ba7Pd2", "space_group": "Cmmm", "property": "orbital make-up of the electronic states", "method": {"name": "r²SCAN, with Löwdin's projections of the states", "program": "our DFT code", "known_error": "In our tests on 61 crystals, our DFT code and VASP agreed within 0.05 eV on a centre and 1 point on a share nine times in ten, but another choice of orbitals often changes a share by 10 to 60% of itself, and typically moves a centre by 0.1 eV, or by 0.3 for an early metal's d and 0.7 for a metal's p."}, "notes": ["Our DFT code projects the states on free atoms' orbitals, made orthogonal by Löwdin's method, and our own script averages over energy, so counts and shares are approximate.", "A shell's centre is the mean energy of the middle 80% of its filled states, over all its element's atoms, and its marks are the means around their 10% and 90% points. Its count includes its share of the bonds, so a formally empty shell has one too.", "Energies are from the Fermi level, and states are counted down to −12 eV, or −17 for Ba 5p. A shell may have gaps between its marks, so its centre is a mean and needn't be a level. Weight in a distant band can pull a mark far out, and the centre too.", "Densities of states are of both spins, and are converged to about 5%, except beside narrow peaks and in dips. Those at the Fermi level are averaged over about 0.1 eV, so beside a steep edge they take in its tail.", "The rest of the states lies in shells that aren't named, such as most elements' outer s, or in no orbital, as between the atoms. Most metals' empty p shells aren't projected on, so their neighbours' counts and shares take in part of that weight.", "The empty d shell of Ba is projected on for the shares, and not for the counts.", "The d shell of Ba is wide enough to take in part of the neighbours' states, so its weight at the Fermi level can be too high.", "These states are calculated without spin–orbit coupling, which would split Ba 5p."], "values": {"filled_shells": {"Ba 5p": {"electrons_per_atom": 6.0, "centre_eV": -14.64, "lower_mark_eV": -14.9, "upper_mark_eV": -14.4}, "Pd 4d": {"electrons_per_atom": 9.7, "centre_eV": -3.14, "lower_mark_eV": -3.3, "upper_mark_eV": -2.9}}, "states_at_the_fermi_level_per_eV_per_atom": 0.74, "mean_states_per_eV_per_atom_in_ranges_from_the_fermi_level": {"−1.5 to 0 eV": 0.65, "−0.3 to 0 eV": 0.75, "0 to 0.3 eV": 0.71, "0 to 1.5 eV": 1.32}, "shares_at_the_fermi_level_percent": {"Ba 5d": 67, "Pd 4d": 1, "the rest": 32}, "states_at_the_fermi_level_per_eV_per_atom_of_its_element": {"Ba 5d": 0.85, "Pd 4d": 0.043}}, "structure": {"cell": {"a": 6.316, "b": 31.054, "c": 6.3}, "sites": [["Na", "2a", 0, 0, 0], ["Na", "4i", 0, 0.2038, 0], ["Ba", "2c", 0.5, 0, 0.5], ["Ba", "4i", 0, 0.3995, 0], ["Ba", "4j", 0, 0.103, 0.5], ["Ba", "4j", 0, 0.2981, 0.5], ["Pd", "4j", 0, 0.3978, 0.5]], "relaxed_in": "r²SCAN", "starting_structure": "a calculated one from the Alexandria database"}, "ground_state": {"method": "r²SCAN", "program": "our DFT code", "energy_above_hull_meV_per_atom": 21, "magnetic_order": "none"}, "notes_on_the_results": {"notes": ["Within 1.5 eV of the Fermi level the density of states, per eV and atom and averaged over about 0.1 eV, is highest (2.28) at +0.75 eV. It stays above half of that from +0.48 to +1.08 eV. Within 1.5 eV of the Fermi level it is lowest (0.44) at −0.75 eV."]}, "run_times": {"this_property": ["Our DFT code, r²SCAN single point with density of states, 2 runs (12 atoms, 6×6×6 k-mesh, 11×11×11 k-mesh for the density of states): 2.1 to 2.4 min each on 16 vCPUs (Intel Xeon).", "Of these, the runs added for the analysis of the shells (methods run: r²SCAN) used 38 vCPU-minutes.", "Of these, the runs added for the analysis of the Fermi level (methods run: r²SCAN) used 34 vCPU-minutes.", "A calculation may also rest on runs that weren't added for it."]}}